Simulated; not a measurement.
{"formula": "BaSrPdF6", "space_group": "Aea2", "property": "piezoelectric response", "method": {"name": "r²SCAN, from the Berry phases and stresses of strained cells, the Born charges and the vibrations at Γ, at 0 K", "program": "dft", "known_error": "In our tests of r²SCAN on three crystals like wurtzite, d₃₃ was 2 to 20% from the measured one, and a soft crystal's coefficients, or those whose electrons' and atoms' parts largely cancel, can be much further off."}, "notes": ["The coefficients are the independent ones of one domain, in Voigt's notation, with x along a and y in the plane of a and b. e is for a held strain, and d for a free crystal. Both change sign in the inverted crystal.", "The remaining notes are on the crystal's structure and ground state.", "In our tests on compounds of Rh, Ir, Pd, Pt or Au with oxygen or a halogen, the gap in r²SCAN was typically 30 to 50% narrower than HSE06's, which may itself be too wide."], "caution": "Some of these results are doubtful; see the notes after them.", "structure": {"cell": {"a": 5.979, "b": 5.985, "c": 16.951}, "sites": [["Ba", "4a", 0, 0, 0], ["Sr", "4a", 0, 0, 0.3238], ["Pd", "4a", 0, 0, 0.6678], ["F", "8b", 0.1621, 0.1617, 0.5837], ["F", "8b", 0.165, 0.1646, 0.751], ["F", "8b", 0.2479, 0.2572, 0.4066]], "relaxed_in": "r²SCAN", "starting_structure": "a calculated one from the Materials Project"}, "values": {"largest_longitudinal_e_C_per_m2": 0.05, "largest_longitudinal_d_pC_per_N": 1.5, "largest_shear_d_pC_per_N": 4.2, "size_of_hydrostatic_d_pC_per_N": 0.4, "largest_longitudinal_g_mV_m_per_N": 25.9, "largest_thickness_coupling_k2_percent": 0.1, "largest_shear_thickness_coupling_k2_percent": 0.6, "largest_clamped_film_e31f_C_per_m2": 0.11, "largest_harvesting_figure_GPa": 0.19, "e_C_per_m2": {"e15": -0.08, "e24": -0.08, "e31": 0.03, "e32": 0.03, "e33": 0.0}, "d_pC_per_N": {"d15": -4.2, "d24": -3.9, "d31": 0.4, "d32": 0.4, "d33": -0.4}, "elastic_constants_GPa": {"C11": 83.8, "C12": 52.5, "C13": 52.8, "C22": 83.4, "C23": 52.9, "C33": 113, "C44": 20.7, "C55": 20.1, "C66": 27.3}}, "ground_state": {"method": "r²SCAN", "program": "dft", "energy_above_hull_meV_per_atom": 14, "magnetic_order": "none"}, "notes_on_the_results": {"notes": ["The longitudinal e is largest in size along (x, y, z) = (0.81, 0.00, 0.58), at −0.05 C/m². Of that, 0.00 comes from the electrons with the atoms held, and −0.05 from the atoms' shifts, to which the vibration at 65 cm⁻¹ (80% F and 14% Pd, by kinetic energy) gives −0.08.", "A plate's most nearly longitudinal thickness vibration has a coupling k² of up to 0.1%, with the plate's normal along (x, y, z) = (0.84, 0.00, 0.54). Along it, the static permittivity with the cell held is 6.7, and the stiffness against stretching is 90 GPa. A shear thickness vibration's k² is up to 0.6%, with the normal along a. Its motion is along (x, y, z) = (0.00, 0.00, 1.00), with an e of 0.08 C/m² in size and a stiffness at zero field of 20.1 GPa. The static permittivity along that normal is 6.7.", "In a film that its substrate holds in the plane, the transverse coefficient e₃₁,f, which is the charge on its faces for a stretch in the plane, is up to 0.11 C/m² in size, with the film's normal along (x, y, z) = (0.83, 0.00, 0.56). With that normal, e₃₁,f is +0.11 C/m² for a stretch along (x, y, z) = (−0.56, 0.00, 0.83), against +0.04 for one across that. Of the +0.11, 0.00 comes from the electrons with the atoms held, and +0.11 from the atoms' shifts, to which the vibration at 65 cm⁻¹ (80% F and 14% Pd, by kinetic energy) gives +0.13. The harvesting figure e₃₁,f²/ε is up to 0.19 GPa, with the normal along (x, y, z) = (0.83, 0.00, 0.56), where the film's relative permittivity is 6.7.", "In size, the largest longitudinal d is 1.5 pC/N, along (x, y, z) = (0.79, 0.00, 0.61). The largest voltage coefficient g of a plate with electrodes on its faces, which is d over the free crystal's permittivity, both along its normal, is 25.9 mV m/N, along (x, y, z) = (0.79, 0.00, 0.61). The largest shear coefficient of any cut is 4.2 pC/N in size, with the field along a, and the shear in a plane that contains the field. The hydrostatic coefficient, which is the polarisation that an equal pressure on all sides gives, is 0.4 pC/N in size. For a field along the polar axis, in whichever sense gives the larger result, the least of the three principal strain coefficients is −0.4 pC/N. That is no further from zero than its error of 0.8 pC/N, so its sign isn't settled.", "No total e here reaches 0.1 C/m², and two programs' values can differ by 0.02 C/m², so e and the figures that follow from it are rough."]}, "run_times": {"this_property": ["r²SCAN DFPT Γ-point phonons, permittivity and Born charges with their ground state (18 atoms, 75 k-points, further k-points of its own for the field's response): 89 s on 16 vCPUs (Intel Xeon).", "r²SCAN single point with Berry-phase polarisation (18 atoms, 5×5×5 k-mesh): 48 s on 4 vCPUs (Intel Xeon).", "r²SCAN single point with Berry-phase polarisation, 6 runs (18 atoms, 5×5×5 k-mesh): 9 to 34 s each on 16 vCPUs, summing to 2.1 min.", "Together these used 61 vCPU-minutes."]}}